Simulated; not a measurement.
{"formula": "KHf(CO3)(PO4)", "space_group": "P2_1", "property": "electric field gradients and quadrupole couplings", "method": {"name": "r²SCAN", "program": "dft", "known_error": "In our tests on 74 crystals, 83 quadrupole couplings of various elements lay typically 10% from the measured ones, and within 25% four times in five, though small ones can be far off."}, "notes": ["The gradients are for atoms at rest. Vzz is the tensor's principal value of largest size. A coupling is the size of eQVzz/h, for the isotope's tabulated quadrupole moment Q (Stone, IAEA, INDC(NDS)-0833, 2021). A site's number counts its element's sites in the structure's order.", "Spin–orbit coupling is left out, which can move the gradients at and beside Hf. In our tests it moved some heavy elements' by next to nothing, and Bi's in Bi₂Se₃ by over half.", "The remaining notes are on the crystal's structure and ground state.", "The gap in r²SCAN is typically 20 to 30% too narrow, by our tests."], "caution": "Some of these results are doubtful; see the notes after them.", "values": {"sites": {"K": {"Vzz_1e21_V_per_m2": 2.33, "asymmetry": 0.87, "Vzz_axis": "at 73° to its shortest bond (to O)", "isotope": "39K", "quadrupole_coupling_size_MHz": 3.4, "highest_NQR_line_MHz": 1.9}, "Hf": {"Vzz_1e21_V_per_m2": 11.6, "asymmetry": 0.77, "isotope": "177Hf", "quadrupole_coupling_size_MHz": 943, "highest_NQR_line_MHz": 189}, "C": {"Vzz_1e21_V_per_m2": 2.71, "asymmetry": 0.67}, "P": {"Vzz_1e21_V_per_m2": -0.83, "asymmetry": 0.67}, "O1": {"Vzz_1e21_V_per_m2": 8.88, "asymmetry": 0.19, "isotope": "17O", "quadrupole_coupling_size_MHz": 5.5, "highest_NQR_line_MHz": 1.64}, "O2": {"Vzz_1e21_V_per_m2": 11.3, "asymmetry": 0.56, "isotope": "17O", "quadrupole_coupling_size_MHz": 6.97, "highest_NQR_line_MHz": 1.98}, "O3": {"Vzz_1e21_V_per_m2": -12.4, "asymmetry": 0.51, "isotope": "17O", "quadrupole_coupling_size_MHz": 7.68, "highest_NQR_line_MHz": 2.2}, "O4": {"Vzz_1e21_V_per_m2": 9.16, "asymmetry": 0.08, "isotope": "17O", "quadrupole_coupling_size_MHz": 5.67, "highest_NQR_line_MHz": 1.7}, "O5": {"Vzz_1e21_V_per_m2": 9.29, "asymmetry": 0.16, "isotope": "17O", "quadrupole_coupling_size_MHz": 5.75, "highest_NQR_line_MHz": 1.72}, "O6": {"Vzz_1e21_V_per_m2": 9.37, "asymmetry": 0.16, "isotope": "17O", "quadrupole_coupling_size_MHz": 5.8, "highest_NQR_line_MHz": 1.73}, "O7": {"Vzz_1e21_V_per_m2": 11.5, "asymmetry": 0.36, "isotope": "17O", "quadrupole_coupling_size_MHz": 7.11, "highest_NQR_line_MHz": 2.08}}}, "structure": {"cell": {"a": 5.351, "b": 6.595, "c": 9.588, "beta": 83.1}, "sites": [["K", "2a", 0.4253, 0, 0.1278], ["Hf", "2a", 0.2295, 0.1198, 0.6607], ["C", "2a", 0.024, 0.1308, 0.9167], ["P", "2a", 0.215, 0.6223, 0.566], ["O", "2a", 0.0439, 0.1196, 0.488], ["O", "2a", -0.1047, 0.1424, 0.8083], ["O", "2a", -0.0674, 0.1203, 0.0402], ["O", "2a", 0.2388, 0.8097, 0.6571], ["O", "2a", 0.2471, 0.4347, 0.6554], ["O", "2a", 0.4157, 0.626, 0.438], ["O", "2a", 0.2732, 0.1293, 0.8763]], "relaxed_in": "r²SCAN", "starting_structure": "a calculated one from the Materials Project"}, "ground_state": {"method": "r²SCAN", "program": "dft", "energy_above_hull_meV_per_atom": 35, "magnetic_order": "none"}, "notes_on_the_results": {"notes": ["Where the asymmetry is near 1, Vzz's sign and axis say little.", "The remaining notes are on the crystal's structure and ground state.", "The crystal's relaxation moved far from the starting structure."]}, "run_times": {"this_property": ["r²SCAN single point with electric field gradients (22 atoms, 120 k-points): 30 s on 16 vCPUs (Intel Xeon)."]}}